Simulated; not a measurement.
{"material": "amorphous SiO₂/largely crystalline HfO₂ with an oxide layer of 75% Mg and 25% Ba", "family": "dipole layers between amorphous silica and largely crystalline hafnia", "design": {"dopant": "Mg", "codopant": "Ba", "share": 25}, "added_cations_1e14_per_cm2": {"Ba": 1.81, "Mg": 5.44}, "method": "Learned potentials made this structure. NEP89 quenched the two films, and PET-MAD relaxed them, and then, with every mass set to 25 u, melted the middle of the stack at 5000 K, held it at 3200 K for 4.5 ps, cooled it to 1400 K in 9 ps and then to 100 K, and relaxed it. r²SCAN at 500 eV (PAW, Γ point, dipole correction) then relaxed it for up to 12 steps, towards 0.12 eV/Å. Atoms tagged 0 stayed where the potentials put them, and those tagged 2 moved as one body. The undoped stacks' and crystalline oxides' values were calculated beforehand in the DFT code, with the same PAW files. A threshold shift is the vacuum step of a blank, which is the same stack with a layer of HfO₂, less this stack's.", "check_against_measurements": "This method missed its check: for six elements, differences between mean shifts were 0.32 V off, where 0.25 was allowed and predicting no change gives 0.44. That supports a large change's direction, and not its size. The other quantities are unchecked. No measured shift was compared for Ba.", "limits": "There is no silicon channel, gate metal or fixed charge, and the layer was put at the interface by hand. The potentials have no explicit long-range electrostatics. PET-MAD's energies favour large dipoles more than r²SCAN's do, so it probably exaggerates differences between layers. The slab's free faces can set its gap. The melt's height is fixed by an assumed volume for each oxide, which the added thickness mostly repeats.", "note": "This is one small glass. Its step scatters from glass to glass by 0.6 to 1.2 V, depending on the layer, so only the mean of many is a prediction. A state's shares are as the DFT code divides it among the atoms, and another division would give other shares.", "zero_of_the_shifts": "The blank only adds HfO₂ to HfO₂, which should shift nothing, yet its vacuum step lies 0.26 ± 0.05 V from that of the stack with no layer, for an unknown cause. So the zero of these shifts is unsure by about that much, and those from the blank were mostly more negative than the measured ones.", "threshold_shift_of_all_cells_V": {"mean": -0.705, "standard_error": 0.079, "cells": 128, "mean_from_the_stack_with_no_layer": -0.441}, "r2SCAN": {"vacuum_step_hafnia_less_silica_eV": -0.74, "slab_gap_eV": 3.917, "highest_filled_state_shares": {"O": 0.94, "Si": 0.04, "Hf": 0.01, "Ba": 0.0, "Mg": 0.01}, "lowest_empty_state_shares": {"O": 0.59, "Si": 0.35, "Hf": 0.02, "Ba": 0.02, "Mg": 0.03}, "threshold_shift_V": -0.034, "largest_force_left_eV_per_angstrom": 0.287, "dopants": {"Ba": {"effective_coordination_number": 5.67, "oxygen_bond_angstrom": 2.783, "share_of_its_oxygens_on_Si": 0.85, "share_of_its_oxygens_on_Hf": 0.23}, "Mg": {"effective_coordination_number": 4.13, "oxygen_bond_angstrom": 2.008, "share_of_its_oxygens_on_Si": 0.68, "share_of_its_oxygens_on_Hf": 0.47}}, "Si_O_Si_bridges": 39, "oxygens_on_one_Si": 17, "O_O_bonds": 0}, "structure_from_the_learned_potentials": {"cell_angstrom": [10.5, 10.5, 28.0], "elements": "O O O O O O Si O O O O Si O Si O O O O O O Si Si O O O Si O O Si Si O O Si O O O Si Si O O O Si O Si O Si O O O O O Si Si Si O O Si Si O Si O Si O Si O O O Si O O O Si O O O Hf O O O Hf Hf Hf O O O Hf Hf O O O O O O O O O O O Hf O O Hf O Hf O Hf O O Hf Hf O O Hf O O Hf Hf Hf O O O O O Hf Hf Hf O O O O O O Hf O O O Hf Hf O O Hf Hf O O Ba Mg O O Mg Mg O O Ba O O Mg Mg O O Mg", "tags": "1000110101101101010001000110101111010011010010111001100011011011001000101211222212112122121222211111122121122121211221122221211112122112111222121111111111111111", "positions_angstrom": [[10.438, 4.958, 12.607], [0.661, 9.747, 8.01], [6.392, 0.08, 5.745], [7.056, 6.276, 7.635], [1.896, 2.693, 14.57], [6.603, 4.498, 9.58], [3.548, 4.322, 8.257], [9.044, 7.541, 12.346], [1.014, 5.761, 5.387], [2.811, 7.993, 8.31], [5.684, 8.228, 13.317], [2.032, 4.522, 5.686], [4.334, 6.73, 11.597], [6.949, 9.451, 9.793], [0.21, 8.219, 5.892], [8.656, 2.134, 9.325], [8.786, 9.761, 6.735], [3.599, 5.356, 9.473], [6.623, 9.384, 8.159], [3.448, 2.837, 8.904], [7.683, 5.137, 8.566], [4.838, 8.233, 11.925], [4.848, 4.446, 7.288], [6.923, 8.059, 5.81], [3.56, 4.6, 5.034], [10.33, 6.075, 9.353], [4.892, 4.182, 11.457], [0.083, 6.417, 7.798], [2.198, 9.371, 8.391], [8.781, 2.547, 7.759], [8.488, 8.985, 10.188], [2.481, 4.822, 11.857], [1.862, 9.129, 12.656], [1.796, 0.175, 13.197], [0.452, 0.403, 5.632], [1.07, 2.682, 11.608], [10.4, 6.648, 6.188], [6.131, 1.59, 6.312], [0.64, 4.815, 9.981], [8.995, 1.164, 11.818], [1.228, 3.154, 5.237], [0.919, 4.299, 11.528], [7.602, 1.926, 6.872], [0.953, 1.858, 6.198], [0.163, 7.416, 10.181], [5.069, 4.354, 5.681], [8.748, 5.823, 9.568], [5.789, 8.695, 10.663], [7.072, 2.78, 11.479], [2.431, 1.623, 6.808], [10.278, 2.245, 7.252], [1.932, 4.048, 15.434], [7.953, 1.61, 10.716], [3.51, 1.493, 8.0], [5.62, 2.829, 5.36], [5.017, 1.381, 7.466], [9.681, 8.313, 11.118], [6.526, 4.299, 11.204], [8.871, 6.285, 5.702], [3.792, 5.341, 11.067], [0.468, 9.353, 11.632], [7.275, 6.494, 6.043], [7.169, 5.28, 12.247], [9.309, 9.51, 15.562], [2.263, 4.556, 7.298], [8.531, 4.134, 7.627], [6.848, 0.508, 10.254], [10.399, 9.663, 6.564], [6.222, 5.468, 5.288], [3.064, 0.186, 8.809], [3.398, 9.088, 11.988], [7.186, 9.444, 6.624], [9.246, 6.643, 17.376], [3.993, 10.316, 22.954], [5.792, 4.298, 16.969], [9.173, 7.988, 18.861], [9.229, 2.67, 20.952], [7.489, 7.876, 22.908], [7.495, 10.319, 22.956], [5.74, 3.917, 22.536], [5.699, 3.038, 18.706], [7.492, 1.259, 21.431], [9.188, 1.452, 17.454], [7.44, 1.558, 19.279], [3.991, 2.623, 22.903], [0.335, 0.282, 17.702], [3.995, 6.503, 21.43], [9.242, 0.139, 21.142], [2.102, 6.512, 17.325], [3.99, 5.066, 22.962], [0.724, 9.156, 18.761], [2.235, 2.663, 20.951], [0.495, 5.063, 22.966], [9.237, 7.917, 20.95], [5.744, 0.14, 21.139], [7.74, 5.632, 15.014], [7.976, 10.441, 15.461], [2.173, 1.122, 17.288], [2.216, 2.796, 18.789], [7.515, 6.857, 19.369], [0.428, 4.028, 19.115], [5.745, 9.168, 22.528], [5.738, 2.667, 20.948], [4.293, 5.711, 17.115], [7.49, 5.068, 22.966], [9.108, 2.95, 18.834], [4.074, 7.3, 15.836], [0.485, 2.621, 22.906], [9.239, 3.918, 22.54], [5.828, 8.107, 18.788], [5.744, 5.388, 21.146], [3.951, 1.556, 19.223], [7.492, 6.506, 21.436], [6.071, 6.792, 17.314], [5.786, 1.55, 17.302], [2.246, 9.165, 22.529], [0.496, 6.5, 21.434], [7.447, 0.254, 17.526], [9.248, 4.106, 17.041], [2.251, 7.912, 20.944], [7.485, 2.625, 22.909], [3.999, 7.874, 22.902], [9.244, 5.391, 21.154], [2.286, 7.834, 18.866], [3.992, 1.254, 21.428], [0.347, 5.359, 17.591], [0.445, 6.704, 19.318], [7.486, 9.34, 19.014], [0.511, 1.498, 19.322], [0.501, 7.871, 22.9], [5.795, 9.475, 17.1], [2.244, 5.385, 21.144], [9.243, 9.17, 22.534], [1.604, 3.695, 16.996], [7.447, 4.098, 18.869], [0.493, 10.312, 22.959], [7.578, 5.395, 16.962], [4.153, 0.295, 17.426], [3.825, 4.049, 18.566], [2.24, 0.137, 21.14], [0.491, 1.253, 21.433], [2.241, 3.917, 22.536], [4.103, 6.731, 19.176], [5.745, 7.916, 20.944], [3.487, 2.212, 12.546], [7.4, 6.878, 13.402], [1.624, 7.835, 13.595], [9.419, 8.13, 14.826], [5.036, 8.838, 15.227], [2.403, 6.739, 15.129], [3.775, 10.426, 15.489], [3.356, 4.826, 15.4], [8.716, 3.526, 13.905], [9.218, 9.352, 17.263], [3.762, 9.216, 18.621], [1.981, 0.736, 15.124], [0.336, 0.918, 11.988], [0.239, 10.404, 15.619], [0.84, 5.32, 15.225], [10.343, 6.746, 13.712]]}, "structure_after_r2SCAN": {"cell_angstrom": [10.5, 10.5, 28.0], "elements": "O O O O O O Si O O O O Si O Si O O O O O O Si Si O O O Si O O Si Si O O Si O O O Si Si O O O Si O Si O Si O O O O O Si Si Si O O Si Si O Si O Si O Si O O O Si O O O Si O O O Hf O O O Hf Hf Hf O O O Hf Hf O O O O O O O O O O O Hf O O Hf O Hf O Hf O O Hf Hf O O Hf O O Hf Hf Hf O O O O O Hf Hf Hf O O O O O O Hf O O O Hf Hf O O Hf Hf O O Ba Mg O O Mg Mg O O Ba O O Mg Mg O O Mg", "tags": "1000110101101101010001000110101111010011010010111001100011011011001000101211222212112122121222211111122121122121211221122221211112122112111222121111111111111111", "positions_angstrom": [[10.3, 4.584, 12.426], [0.661, 9.747, 8.01], [6.392, 0.08, 5.745], [7.056, 6.276, 7.635], [2.247, 3.043, 14.027], [6.57, 4.475, 9.521], [3.548, 4.322, 8.257], [9.053, 7.539, 12.151], [1.014, 5.761, 5.387], [2.807, 7.989, 8.394], [5.765, 8.414, 13.007], [2.032, 4.522, 5.686], [4.256, 6.768, 11.607], [7.016, 9.408, 9.742], [0.21, 8.219, 5.892], [8.602, 2.101, 9.31], [8.786, 9.761, 6.735], [3.59, 5.396, 9.432], [6.623, 9.384, 8.159], [3.448, 2.837, 8.904], [7.683, 5.137, 8.566], [4.838, 8.271, 11.687], [4.848, 4.446, 7.288], [6.923, 8.059, 5.81], [3.56, 4.6, 5.034], [10.331, 6.022, 9.333], [4.798, 4.221, 11.388], [0.083, 6.417, 7.798], [2.179, 9.36, 8.444], [8.781, 2.547, 7.759], [8.576, 8.992, 10.023], [2.346, 4.934, 11.757], [1.914, 9.258, 12.298], [1.899, 0.296, 12.819], [0.452, 0.403, 5.632], [1.279, 2.582, 11.212], [10.4, 6.648, 6.188], [6.131, 1.59, 6.312], [0.614, 4.715, 9.832], [8.985, 1.309, 11.826], [1.228, 3.154, 5.237], [0.911, 4.155, 11.37], [7.602, 1.926, 6.872], [0.953, 1.858, 6.198], [0.247, 7.344, 10.15], [5.069, 4.354, 5.681], [8.738, 5.83, 9.567], [5.854, 8.521, 10.436], [6.89, 2.727, 11.395], [2.431, 1.623, 6.808], [10.278, 2.245, 7.252], [2.186, 4.393, 14.878], [7.905, 1.614, 10.716], [3.51, 1.493, 8.0], [5.62, 2.829, 5.36], [5.017, 1.381, 7.466], [9.756, 8.323, 10.972], [6.425, 4.277, 11.134], [8.871, 6.285, 5.702], [3.695, 5.39, 11.039], [0.5, 9.466, 11.308], [7.275, 6.494, 6.043], [7.079, 5.253, 12.162], [9.519, 10.145, 15.001], [2.263, 4.556, 7.298], [8.531, 4.134, 7.627], [6.86, 0.417, 10.333], [10.399, 9.663, 6.564], [6.222, 5.468, 5.288], [3.064, 0.186, 8.809], [3.472, 9.228, 11.616], [7.186, 9.444, 6.624], [9.619, 7.181, 16.769], [4.256, 10.793, 22.358], [6.113, 4.811, 16.436], [9.48, 8.495, 18.254], [9.493, 3.146, 20.356], [7.752, 8.353, 22.312], [7.758, 10.796, 22.361], [6.004, 4.394, 21.94], [5.959, 3.515, 18.132], [7.755, 1.736, 20.835], [9.431, 1.982, 16.892], [7.68, 2.04, 18.701], [4.254, 3.1, 22.308], [0.585, 0.793, 17.129], [4.259, 6.98, 20.834], [9.506, 0.616, 20.547], [2.389, 6.864, 16.847], [4.253, 5.543, 22.366], [1.0, 9.612, 18.089], [2.499, 3.14, 20.355], [0.759, 5.54, 22.37], [9.5, 8.394, 20.355], [6.008, 0.617, 20.543], [8.226, 6.133, 14.63], [8.201, 11.101, 14.919], [2.448, 1.538, 16.739], [2.492, 3.246, 18.215], [7.81, 7.271, 18.674], [0.725, 4.498, 18.592], [6.008, 9.645, 21.933], [6.001, 3.144, 20.352], [4.53, 6.169, 16.552], [7.754, 5.545, 22.37], [9.384, 3.439, 18.286], [4.173, 7.775, 15.359], [0.749, 3.098, 22.311], [9.502, 4.395, 21.945], [6.07, 8.599, 18.19], [6.007, 5.864, 20.55], [4.237, 2.022, 18.636], [7.755, 6.983, 20.84], [6.292, 7.338, 16.664], [6.046, 2.057, 16.698], [2.509, 9.642, 21.933], [0.759, 6.977, 20.838], [7.695, 0.758, 17.004], [9.486, 4.611, 16.578], [2.515, 8.389, 20.348], [7.748, 3.102, 22.313], [4.262, 8.351, 22.306], [9.507, 5.868, 20.558], [2.557, 8.29, 18.278], [4.255, 1.731, 20.833], [0.637, 5.791, 17.05], [0.71, 7.194, 18.751], [7.745, 9.797, 18.463], [0.759, 1.974, 18.741], [0.764, 8.348, 22.305], [6.067, 9.976, 16.544], [2.507, 5.862, 20.548], [9.506, 9.647, 21.938], [1.826, 4.05, 16.446], [7.7, 4.579, 18.37], [0.757, 10.789, 22.364], [7.855, 5.974, 16.639], [4.424, 0.779, 16.844], [4.088, 4.506, 17.984], [2.504, 0.614, 20.544], [0.754, 1.73, 20.838], [2.505, 4.394, 21.94], [4.384, 7.206, 18.599], [6.008, 8.393, 20.348], [3.728, 1.906, 11.872], [7.359, 6.97, 13.02], [1.685, 7.984, 13.194], [9.684, 8.779, 14.296], [5.238, 9.229, 14.775], [2.6, 7.04, 14.57], [4.056, 10.89, 14.908], [3.582, 5.236, 14.9], [8.604, 3.501, 13.89], [9.436, 9.915, 16.696], [4.042, 9.681, 18.032], [2.238, 1.164, 14.608], [0.339, 1.006, 11.759], [0.411, 11.072, 15.06], [1.06, 5.664, 14.77], [10.05, 6.862, 13.799]]}, "run_times": ["melt and quench of 2 cells with the learned potential PET-MAD, 64 runs (160 atoms): 1,922 to 4,741 s each on 4 vCPUs (AMD EPYC, Intel Xeon).", "r²SCAN relaxation, 128 runs (160 atoms): 96 to 1,049 s each on 16 vCPUs (AMD EPYC, Intel Xeon).", "HSE06 single point, 4 runs (160 atoms): 416 to 700 s each on 16 vCPUs (AMD EPYC, Intel Xeon)."]}